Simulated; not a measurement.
{"formula": "Y8Sn3Te4S", "space_group": "R-3m", "property": "electric field gradients and quadrupole couplings", "method": {"name": "r²SCAN+rVV10", "program": "dft", "known_error": "In our tests on 74 crystals, 83 quadrupole couplings of various elements lay typically 10% from the measured ones, and within 25% four times in five, though small ones can be far off."}, "notes": ["The gradients are for atoms at rest. Vzz is the tensor's principal value of largest size. A coupling is the size of eQVzz/h, for the isotope's tabulated quadrupole moment Q (Stone, IAEA, INDC(NDS)-0833, 2021). A site's number counts its element's sites in the structure's order.", "Spin–orbit coupling is left out, which can move the gradients at and beside Sn and Te. In our tests it moved some heavy elements' by next to nothing, and Bi's in Bi₂Se₃ by over half."], "caution": "Some of these results are doubtful; see the notes after them.", "structure": {"cell": {"a": 8.618, "c": 21.345}, "sites": [["Y", "6c", 0, 0, 0.2458], ["Y", "18h", 0.1695, 0.8305, 0.0903], ["Sn", "9d", 0.5, 0, 0.5], ["Te", "3a", 0, 0, 0], ["Te", "9e", 0.5, 0, 0], ["S", "3b", 0, 0, 0.5]], "relaxed_in": "r²SCAN+rVV10", "starting_structure": "a guess, made by putting other elements into a known structure and scaling its cell"}, "values": {"sites": {"Y1": {"Vzz_1e21_V_per_m2": 0.38, "asymmetry": 0.0}, "Y2": {"Vzz_1e21_V_per_m2": 5.04, "asymmetry": 0.16}, "Sn": {"Vzz_1e21_V_per_m2": 0.88, "asymmetry": 0.66}, "Te1": {"Vzz_1e21_V_per_m2": -1.87, "asymmetry": 0.0}, "Te2": {"Vzz_1e21_V_per_m2": 5.05, "asymmetry": 0.39}, "S": {"Vzz_1e21_V_per_m2": 1.04, "asymmetry": 0.0, "Vzz_axis": "along c", "isotope": "33S", "quadrupole_coupling_size_MHz": 1.75, "highest_NQR_line_MHz": 0.874}}}, "ground_state": {"method": "r²SCAN+rVV10", "program": "dft", "energy_above_hull_meV_per_atom": 32, "magnetic_order": "none"}, "notes_on_the_results": {"notes": ["By Löwdin's projections, S's p orbital along the axis of Vzz holds 1.60 electrons, and the two across it 1.60 each on average. These counts move charge from anions to cations, so they compare only between sites with like neighbours, and to about 0.03 electron. In our tests an imbalance of under 0.2 electron followed the gradient poorly.", "At Y1, Y2, Sn, Te1 and Te2, a coarser mesh of k-points may change the gradient by up to a quarter, or by 0.04 × 10²¹ V/m² where it is small."]}, "run_times": {"this_property": ["r²SCAN+rVV10 single point with electric field gradients, 2 runs (16 atoms): 19 s (432 k-points) and 23 s (6×6×6 k-mesh) on 16 vCPUs.", "r²SCAN+rVV10 single point (16 atoms, 8×8×8 k-mesh): 25 s on 16 vCPUs (AMD EPYC).", "Together these used 18 vCPU-minutes."]}}